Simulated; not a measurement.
{"formula": "Hf7ZrO16", "space_group": "P1", "property": "point defect", "of": {"defect": "interstitial Hf"}, "method": {"name": "HSE06 supercell at one k-point, with the atoms held where r²SCAN left them after a search in PBEsol, and corrected for its size", "program": "VASP 6.6.1, with our DFT code for the band gap and the permittivities, and pydefect 0.10.1 for the correction", "known_error": "This sort of defect wasn't checked systematically, but donors' levels deeper than 0.1 eV were 0.3 eV from measured ones on average, and anion vacancies' 0.5 eV."}, "notes": ["Charges from +4 to 0 were calculated, in a supercell of 96 atoms whose images lie 10.1 Å apart. There, at one mean-value k-point, away from Γ, VASP relaxed eleven defect structures with PBEsol, and then, with r²SCAN, the best at each charge that the defect held. A relaxation stops, often at its first step in the second functional, once it is predicted to gain under 4 meV more in the first or 8 meV in the second, and that gain is counted. One that runs out of steps may have up to 50 meV left. The size correction (after Kumagai and Oba) uses a static permittivity of 20 to 24 by axis.", "Each charge's spin was chosen in PBEsol, at a k-point that splits degenerate levels, so a higher one may be the true one. Only its likeliest places were calculated, so a lower one may have been missed. Only the nearest neighbours are listed, so longer bonds may be left out.", "The remaining notes are on the crystal's structure and ground state.", "The gap in r²SCAN is typically 20 to 30% too narrow, by our tests."], "caution": "Some of these results are doubtful; see the notes after them.", "values": {"host_band_gap_eV": 5.91, "stable_charges": null, "transition_levels": [{"charges": "+4/+3", "above_valence_band_eV": 3.99, "below_conduction_band_eV": 1.92}, {"charges": "+3/+1", "above_valence_band_eV": null, "below_conduction_band_eV": null}, {"charges": "+1/0", "above_valence_band_eV": 4.42, "below_conduction_band_eV": 1.49}]}, "structure": {"cell": {"a": 7.137, "b": 7.146, "c": 7.276, "alpha": 119.25, "beta": 119.16, "gamma": 90.33}, "sites": [["Hf", "1a", 0, 0, 0], ["Hf", "1a", 0.0167, 0.0165, 0.4999], ["Hf", "1a", 0.0326, 0.5323, 0.5653], ["Hf", "1a", 0.0493, 0.5493, 0.065], ["Hf", "1a", 0.4997, 0.4991, 0.0001], ["Hf", "1a", 0.5324, 0.0313, 0.5646], ["Hf", "1a", 0.5497, 0.0486, 0.0646], ["Zr", "1a", 0.5174, 0.5161, 0.5013], ["O", "1a", 0.0004, 0.8604, 0.6645], ["O", "1a", 0.1216, 0.3709, 0.7642], ["O", "1a", 0.1782, 0.928, 0.3012], ["O", "1a", 0.1861, 0.5481, 0.398], ["O", "1a", 0.3207, 0.1787, 0.1639], ["O", "1a", 0.3693, 0.7268, 0.8975], ["O", "1a", 0.389, 0.1384, 0.8005], ["O", "1a", 0.4096, 0.6602, 0.2634], ["O", "1a", 0.5011, 0.359, 0.6654], ["O", "1a", 0.6224, 0.8726, 0.7653], ["O", "1a", 0.6784, 0.4272, 0.2992], ["O", "1a", 0.6877, 0.0481, 0.3991], ["O", "1a", 0.8202, 0.6811, 0.1643], ["O", "1a", 0.8688, 0.2279, 0.8988], ["O", "1a", 0.8918, 0.6402, 0.802], ["O", "1a", 0.9104, 0.1598, 0.2646]], "relaxed_in": "r²SCAN", "starting_structure": "an ordered model of a disordered alloy, made by putting other elements into a structure from the Materials Project or the Crystallography Open Database and relaxing it with the learned potential PET-OMat"}, "ground_state": {"method": "r²SCAN", "program": "our DFT code", "energy_above_hull_meV_per_atom": 20, "magnetic_order": "none"}, "notes_on_the_results": {"notes": ["VASP then ran HSE06 on five of the defect's structures and on the perfect cell, with the atoms held. Those are the states that were stable in r²SCAN or might become so, and the hybrid hasn't tested any other charge. The valence-band top is the perfect cell's highest level, moved by r²SCAN's step from its k-point to the true top, and the gap of 5.9 eV is HSE06's by our DFT code. These values leave out spin–orbit coupling, which narrows the ground state's gap by 0.04 eV.", "The study in r²SCAN has these doubts. The closed shell at a charge of +2 came out unstable beside a stable open one, from whose structure it wasn't started. So a lower form or spin of it may have been missed, and its energy and levels aren't settled. The hybrid ran only on its structures, so a level beside a charge of +2 isn't settled here either.", "As the Fermi level rises through the gap, the defect's charge seems to go from +4 to +3, then +1, then 0. (+4/+3) lies 3.99 eV above the valence-band top and 1.92 eV below the conduction-band bottom. (+3/+1) isn't settled, and came out 4.38 eV above the valence-band top and 1.53 eV below the conduction-band bottom. It takes more than one electron at once (negative U), and there the charge +2 lies 0.20 eV higher. (+1/0) lies 4.42 eV above the valence-band top and 1.49 eV below the conduction-band bottom. No negative state was found to be stable in the gap.", "Counting from the valence-band top, the study from r²SCAN's energies, in the same gap, has (+4/+3) at 3.91 eV; (+3/+1) at 4.26 eV; (+1/0) at 4.31 eV. Not all of that study's levels are settled.", "At a charge of +4, it has 6 O at 1.99 to 2.08 Å, and one Hf atom has moved 0.9 Å away from it. At a charge of +3, with one unpaired electron and 84% of the atoms' spin on two Hf, it has 6 O at 2.00 to 2.08 Å, and one Hf atom has moved 0.8 Å away from it. At a charge of +1, with one unpaired electron and 61% of the atoms' spin on two Hf, it has 7 O at 2.09 to 2.38 Å. At a charge of 0, it has 7 O at 2.13 to 2.36 Å, and one O atom has moved 0.7 Å away from it.", "Where Hf has a partly filled d or f shell, its levels are less sure, since its structures and spins are r²SCAN's, and a hybrid too can misplace such a shell. No run was made at a negative charge, since the search stops where PBEsol shows no level of the defect's own for more electrons, so such a state isn't ruled out.", "HSE06 often makes so wide a gap too narrow, by a few tenths of an eV or, in the widest, by over 2 eV, so levels may lie further from one edge or both than is given, and one just inside the true gap may be missed."]}, "run_times": {"this_property": ["Our DFT code, r²SCAN single point (24 atoms, 48 k-points): 9 s on 16 vCPUs (AMD EPYC).", "Our DFT code, HSE06 single point with band energies (24 atoms, 3×3×3 k-mesh, bands at 3 k-points): 2.9 min on 16 vCPUs (AMD EPYC).", "Our DFT code, r²SCAN single point with band energies (24 atoms, 4×4×4 k-mesh, bands at 4 k-points): 17 s on 16 vCPUs (AMD EPYC).", "Our DFT code, r²SCAN DFPT Γ-point phonons, permittivity and Born charges with their ground state (24 atoms, 48 k-points, 48-point k-mesh for the density and further k-points of its own for the field's response): 2.4 min on 16 vCPUs (AMD EPYC).", "pydefect, finite-size charge corrections, 17 runs: 2 to 3 s each on 4 vCPUs, summing to 35 s.", "Its runs, timed or not, include those on the perfect crystal, and the semilocal search for the defect's structures."]}}